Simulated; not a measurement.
{"formula": "CsNpTe2", "space_group": "R-3m", "property": "relaxed structure and formation energy", "method": {"name": "r²SCAN+rVV10", "program": "dft", "known_error": "On compounds of Pa to Cm in our tests, with or without rVV10, it missed over 50 measured formation enthalpies by 0.07 to 0.08 eV per atom and 147 volumes by 2.2% on average."}, "notes": ["A learned potential took the relaxation's first steps, and DFT finished it. No distortion of lower symmetry was looked for, except any that an order of spins or orbitals brings, so the crystal may be unstable against one.", "The values with spin–orbit coupling rest on a further run, with no atom moved and the spins started along c. All the others leave it out. With Pa to Cm we haven't tested the coupling's effect on the formation energy against measurement, and it can differ much between functionals and between programs.", "The hull is built from a list of measured and predicted phases of these elements, in the same method. Most of those were relaxed by a learned potential and then loosely by DFT, which in a few left the potential's cell as it was.", "In our tests the cohesive energies of Th to Cm missed by up to 1 eV per atom.", "The formation energy is relative to bcc Cs, α-Np and trigonal Te.", "A partly filled 5f shell has several states in r²SCAN, and a calculation can end in one that is up to 0.1 eV per atom above the lowest, with another gap and another ranking of the magnetic orders.", "The moments on neptunium are the spins alone, without the orbital moment, which opposes the spin and is usually as large or larger. The real moments on neptunium, and their order, may be quite different, or they may vanish.", "Neptunium has no stable isotope, so this crystal is radioactive.", "Its two gaps alone don't show whether spin–orbit coupling has inverted the bands.", "With moments on an open 5f shell, the gap in r²SCAN+rVV10 was typically one to two thirds of HSE06's in our tests, both without spin–orbit coupling, which may narrow them.", "With spin–orbit coupling a gap in r²SCAN+rVV10 is usually too narrow, unless the bands are inverted, so it needn't be nearer the real one than the gap without.", "r²SCAN+rVV10 can choose the wrong magnetic order, or give one to a crystal that really has none."], "caution": "Some of these results are doubtful; see the notes after them.", "structure": {"cell": {"a": 4.625, "c": 26.596}, "sites": [["Cs", "3a", 0, 0, 0], ["Np", "3b", 0, 0, 0.5], ["Te", "6c", 0, 0, 0.2318]], "relaxed_in": "r²SCAN+rVV10", "before_relaxation": {"source": "a calculated one from the Alexandria database", "space_group": "R-3m", "cell": {"a": 4.621, "c": 26.745}, "sites": [["Cs", "3a", 0, 0, 0], ["Np", "3b", 0, 0, 0.5], ["Te", "6c", 0, 0, 0.2301]]}}, "values": {"formation_energy_eV_per_atom": -1.445, "energy_above_hull_meV_per_atom": 0, "cohesive_energy_eV_per_atom": 4.12, "band_gap_eV": 0.64, "gap_is_direct": false, "least_direct_gap_eV": 0.9, "density_g_per_cm3": 6.32, "volume_Å3_per_atom": 41.06, "magnetic_order": "ferromagnetic", "kind_of_order_is_decided_in_this_method": false, "net_moment_μB_per_formula_unit": 4.0, "formation_energy_with_spin_orbit_eV_per_atom": -1.388, "band_gap_with_spin_orbit_eV": 0.32, "dimensions_of_bonding": 3, "is_polar": false, "nearest_neighbours_Å": {"Np–Te": 3.18, "Cs–Te": 3.8}, "neighbours": {"Cs": "6 Te at 3.80 Å", "Np": "6 Te at 3.18 Å [NpTe₆ octahedron, angles 87 to 93°]", "Te": "3 Np at 3.18 Å and 3 Cs at 3.80 Å"}, "lowest_mixture_of_other_formulas": [{"formula": "Cs2Np3Te6", "space_group": "C2/m", "share_of_atoms": 0.458, "formation_energy_eV_per_atom": -1.343, "structure_is_from": "Alexandria"}, {"formula": "Np3Te4", "space_group": "I-43d", "share_of_atoms": 0.292, "formation_energy_eV_per_atom": -1.349, "structure_is_from": "the Materials Project"}, {"formula": "Cs2Te", "space_group": "Pnma", "share_of_atoms": 0.25, "formation_energy_eV_per_atom": -1.257, "structure_is_from": "the Materials Project"}], "energy_above_that_mixture_meV_per_atom": -122}, "notes_on_the_results": {"notes": ["Through its 6 Te, Np shares edges with 6 Np. That count leaves out Cs.", "Another structure of this formula, one from Alexandria in space group P6_3/mmc, lies 54 meV per atom above the crystal.", "A distortion to a lower symmetry strains the crystal by up to 0.3%, which is averaged out in the structure that is given.", "The band gap is indirect, from Γ to the zone-boundary point k = (0, 0.5, 1). Both edges of the gap belong to the majority spin. The least direct gap within one spin lies at the zone-boundary point k = (0, 0.5, 1). Here k is in the reciprocal axes of the conventional cell.", "Its orders lie further apart than couplings of spins could put them, mostly by their fillings of the 5f orbitals, so the order is in doubt."]}, "run_times": {"relaxation_and_ground_state": ["The learned potential PET-OMat, first guess at the structure, which DFT may not use (4 atoms): 9 s on 4 vCPUs (Intel Xeon).", "r²SCAN+rVV10 single point, 15 runs (spin-polarised): from 28 s (4 atoms, 100 k-points, light settings) to 2.7 min (4 atoms, 256 k-points) on 4 vCPUs (Intel Xeon), summing to 16 min.", "r²SCAN+rVV10 single point, 6 runs (8 atoms, spin-polarised): from 14 s (128 k-points, light settings) to 68 s (128 k-points) on 16 vCPUs (Intel Xeon), summing to 3.2 min.", "r²SCAN+rVV10 relaxation, 6 runs (spin-polarised): from 28 s (4 atoms, 256 k-points, 3 steps) to 2.8 min (8 atoms, 80 k-points, 9 steps) on 16 vCPUs (Intel Xeon), summing to 8.2 min.", "r²SCAN+rVV10 single point with band energies (4 atoms, 256 k-points, bands at 219 k-points, spin-polarised): 54 s on 16 vCPUs (Intel Xeon).", "r²SCAN+rVV10 single point with band energies, 2 runs (4 atoms, spin-polarised): 2.2 min (72 k-points, bands at 13 k-points) and 4.3 min (256 k-points, bands at 17 k-points) on 4 vCPUs (Intel Xeon).", "r²SCAN+rVV10+SOC single point with band energies, 2 runs (4 atoms, 72 k-points): 2.4 min (bands at 13 k-points) and 4.0 min (with a search for the band edges over many further k-points) on 16 vCPUs (Intel Xeon).", "Together these used 6.4 vCPU-hours."]}}